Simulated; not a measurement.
{"molecule": "ZnCl2(AsH3)", "what": "The cross section and rate for the ionisation of (arsine)dichlorozinc by electrons, with its polarisability, in the gas", "formula": "H3AsCl2Zn", "ligands": {"AsH3": "arsine"}, "about": "Each species is calculated as one molecule in vacuum, in its lowest form found. Molecules are chosen to fill series, and some have never been made.", "series": ["The ions of MCl2(AsH3), in the gas", "The ions of Zn(AsH3)X2, in the gas", "The ions of ZnCl2L (L neutral), in the gas"], "method": {"structure": "The lowest form found of the neutral, a singlet, from starts that the learned potential OrbMol-v2 proposed. It was relaxed in ωB97X-D3(BJ), in PySCF.", "cross_section": "The binary-encounter-Bethe (BEB) model of Kim and Rudd (Phys. Rev. A 50, 3954), a formula with no fitted constant, on the binding and kinetic energies of Hartree–Fock orbitals from PySCF 2.15.1. Those are in def2-TZVP. The level with the largest share (94%) of the orbital that ωB97X-D3(BJ)'s ion lacks is moved to ωB97M-V's vertical ionisation energy, as is any that lies above that, and the others keep Hartree–Fock's energies, which are often too deep. The rates depend strongly on those levels, so they're rougher than the peak. It's the total over all the ions that a collision gives, but leaves out excitation followed by autoionisation. Orbitals of like energies are listed together. Atoms beyond Ne have that basis uncontracted, and SBKJC core potentials, after Huo and Kim (Chem. Phys. Lett. 319, 576). Ionisation from those cores is left out.", "on_G₀W₀'s_levels": "The same sum, on ωB97X-D3(BJ)'s orbitals in that basis, with their binding energies from PySCF's G₀W₀ (density-fitted, by analytic continuation), and with no level moved. Each estimates a band of the photoelectron spectrum, without spin–orbit coupling, though beyond about 20 eV a real band often breaks up into satellites. Levels that DFT puts deeper than 40 eV only keep DFT's energies, and are marked so. A level's make-up is Löwdin's, in the free atoms' orbitals.", "dipole_and_polarisability": "ωB97M-V without its VV10 term, in PySCF, with all electrons in x2c-TZVPPall and diffuse functions. The polarisability is the electronic part alone, from the dipole in small static fields."}, "checks_against_measurements": ["On 13 measured peak cross sections of main-group molecules (etchants, CO2 and halides of Si, Ga, Ge and Sn), BEB on Hartree–Fock's levels is off by a mean of 1.54 Å² (20.6%), and it misses the limits that were set beforehand (20% in values, 50% in their differences, and 85% of those with the right sign). Its mean signed error is -9.8%, and its largest is 3.71 Å². Its differences between related molecules are 38% off, and 10 of the 11 that are clearly not zero have the right sign. On those 13, BEB on G₀W₀'s levels is off by 22.7%, and misses the limits too. On 7 more (alcohols, oxides of nitrogen and C2H2), which are too few to judge, the two are off by 12.5% and 20.6%, or 16.1% and 19.5% with a rough value for SiMe4.", "The rates, and the cross sections away from the peak, aren't checked.", "On 240 measured photoelectron bands up to 20 eV, of 50 small closed-shell molecules with no metal (matched in order), G₀W₀ is off by a mean of 0.24 eV (1.6%) and at most 1.0 eV, which passes the limit of 3% that was set beforehand. On 58 measured first bands of closed shells, many with heavy atoms, G₀W₀ is off by a mean of 0.15 eV (1.3%) and at most 0.5 eV, which passes the limit of 3% that was set beforehand. Radicals' aren't checked.", "On 16 measured polarisabilities (of hydrides, halides, three metallocenes and OsO4), ωB97M-V is off by a mean of 0.31 Å³ (3.6%), which passes the limit of 6% that was set beforehand, as do its trends. It had no case like this one, so this counts as unchecked."], "vertical_ionisation_energy_eV": {"ωB97M-V": 10.41, "PBE0-D3(BJ)": 10.01, "r²SCAN-D4": 9.77, "B2GP-PLYP-D3(BJ)": 10.28, "CCSD(T)": 10.51}, "Hartree–Fock_orbitals_[binding_eV,kinetic_eV,electrons]": [[11.1, 30.7, 2, "moved to the ionisation energy"], [11.6, 28.0, 4], [12.0, 21.9, 2], [12.6, 21.8, 2], [12.7, 25.2, 2], [14.4, 21.8, 2], [15.3, 15.3, 4], [22.7, 292.8, 10], [24.8, 18.8, 2], [28.2, 17.5, 2], [28.5, 24.2, 2], [107.3, 151.1, 6], [159.5, 79.1, 2]], "BEB_cross_section_Å²": {"12 eV": 0.275, "15 eV": 2.01, "20 eV": 5.41, "30 eV": 9.72, "50 eV": 13.1, "70 eV": 13.7, "100 eV": 13.1, "200 eV": 10.4, "500 eV": 6.19, "1000 eV": 3.82}, "its_peak": {"eV": 70, "Å²": 13.7}, "BEB_rate_coefficient_for_Maxwellian_electrons_m³_per_s": {"kT = 2 eV": {"value": 2.8e-16, "with_the_methods'_highest_and_lowest_ionisation_energies": [2.7e-16, 3.3e-16]}, "kT = 3 eV": {"value": 2.6e-15, "with_the_methods'_highest_and_lowest_ionisation_energies": [2.6e-15, 2.9e-15]}, "kT = 5 eV": {"value": 1.8e-14, "with_the_methods'_highest_and_lowest_ionisation_energies": [1.8e-14, 1.9e-14]}, "kT = 10 eV": {"value": 9.7e-14, "with_the_methods'_highest_and_lowest_ionisation_energies": [9.7e-14, 1e-13]}}, "on_G₀W₀'s_levels": {"G₀W₀_levels_[binding_eV,kinetic_eV,electrons,make-up]": [[10.6, 38.7, 2, "67% Cl 3p, 20% As 4p"], [11.0, 33.5, 4, "98% Cl 3p"], [11.4, 22.4, 2, "98% Cl 3p"], [12.0, 26.4, 4, "81% Cl 3p"], [13.8, 27.9, 2, "37% Cl 3p, 29% As 4p"], [14.8, 16.5, 4, "51% H 1s, 46% As 4p"], [17.8, 290.9, 10, "96% Zn 3d"], [22.4, 11.0, 2, "63% As 4s, 34% H 1s"], [23.9, 16.3, 2, "98% Cl 3s"], [24.2, 19.1, 2, "86% Cl 3s"], [91.4, 150.4, 6, "100% Zn 3p", "DFT's"], [138.7, 78.7, 2, "100% Zn 3s", "DFT's"]], "BEB_cross_section_Å²": {"12 eV": 0.433, "15 eV": 2.39, "20 eV": 5.93, "30 eV": 10.7, "50 eV": 14.3, "70 eV": 14.9, "100 eV": 14.3, "200 eV": 11.4, "500 eV": 6.86, "1000 eV": 4.25}, "its_peak": {"eV": 70, "Å²": 14.9}, "BEB_rate_coefficient_for_Maxwellian_electrons_m³_per_s": {"kT = 2 eV": 3.4e-16, "kT = 3 eV": 3.1e-15, "kT = 5 eV": 2.1e-14, "kT = 10 eV": 1.1e-13}, "agreement": "Its first level, at 10.59 eV, is 2% above ωB97M-V's vertical ionisation energy. Its peak is 9% above that on Hartree–Fock's levels, and its rate at kT = 3 eV is 16% above theirs."}, "in_ωB97M-V": {"dipole_moment_D": 5.33, "mean_polarisability_Å³": 13.0}, "atoms_in_ωB97X-D3(BJ)_Å": "Zn 0.000 0.000 0.000; Cl -0.753 -1.897 0.619; Cl -0.262 2.111 -0.218; As 2.371 -0.356 -0.943; H 3.496 0.354 -0.250; H 2.637 0.138 -2.335; H 3.003 -1.712 -1.062", "run_times": ["ωB97X-D3(BJ) relaxations of a neutral species, with its vibrations, and its single points in four functionals and with spin–orbit coupling, and its ions at that structure, its Hartree–Fock orbitals and its dipole in small fields, in PySCF (7 atoms): 453 s on 4 vCPUs (AMD EPYC).", "ωB97X-D3(BJ) single points of a neutral and its cation, with the neutral's Hartree–Fock orbitals and G0W0 levels, in PySCF (7 atoms): 79 s on 4 vCPUs (Intel Xeon)."]}